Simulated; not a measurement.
{"material": "amorphous SiO₂/largely crystalline HfO₂ with an oxide layer of 50% La and 50% Pa", "family": "dipole layers between amorphous silica and largely crystalline hafnia", "design": {"dopant": "La", "codopant": "Pa", "share": 50}, "added_cations_1e14_per_cm2": {"La": 3.63, "Pa": 3.63}, "method": "Learned potentials made this structure. NEP89 quenched the two films, and PET-MAD relaxed them, and then, with every mass set to 25 u, melted the middle of the stack at 5000 K, held it at 3200 K for 4.5 ps, cooled it to 1400 K in 9 ps and then to 100 K, and relaxed it. r²SCAN at 500 eV (PAW, Γ point, dipole correction) then relaxed it for up to 12 steps, towards 0.12 eV/Å. Atoms tagged 0 stayed where the potentials put them, and those tagged 2 moved as one body. The undoped stacks' and crystalline oxides' values were calculated beforehand in the DFT code, with the same PAW files. A threshold shift is the vacuum step of a blank, which is the same stack with a layer of HfO₂, less this stack's.", "check_against_measurements": "This method missed its check: for six elements, differences between mean shifts were 0.32 V off, where 0.25 was allowed and predicting no change gives 0.44. That supports a large change's direction, and not its size. The other quantities are unchecked. No measured shift was compared for Pa.", "limits": "There is no silicon channel, gate metal or fixed charge, and the layer was put at the interface by hand. The potentials have no explicit long-range electrostatics. PET-MAD's energies favour large dipoles more than r²SCAN's do, so it probably exaggerates differences between layers. The slab's free faces can set its gap. The melt's height is fixed by an assumed volume for each oxide, which the added thickness mostly repeats.", "note": "This is one small glass. Its step scatters from glass to glass by 0.6 to 1.2 V, depending on the layer, so only the mean of many is a prediction. A state's shares are as the DFT code divides it among the atoms, and another division would give other shares.", "zero_of_the_shifts": "The blank only adds HfO₂ to HfO₂, which should shift nothing, yet its vacuum step lies 0.26 ± 0.05 V from that of the stack with no layer, for an unknown cause. So the zero of these shifts is unsure by about that much, and those from the blank were mostly more negative than the measured ones.", "threshold_shift_of_all_cells_V": {"mean": -0.387, "standard_error": 0.07, "cells": 128, "mean_from_the_stack_with_no_layer": -0.122}, "r2SCAN": {"vacuum_step_hafnia_less_silica_eV": -1.96, "slab_gap_eV": 3.081, "highest_filled_state_shares": {"O": 0.93, "Si": 0.0, "Hf": 0.04, "La": 0.02, "Pa": 0.01}, "lowest_empty_state_shares": {"O": 0.14, "Si": 0.0, "Hf": 0.01, "La": 0.0, "Pa": 0.85}, "threshold_shift_V": 0.591, "largest_force_left_eV_per_angstrom": 0.088, "dopants": {"La": {"effective_coordination_number": 5.28, "oxygen_bond_angstrom": 2.425, "share_of_its_oxygens_on_Si": 0.4, "share_of_its_oxygens_on_Hf": 0.45}, "Pa": {"effective_coordination_number": 5.76, "oxygen_bond_angstrom": 2.189, "share_of_its_oxygens_on_Si": 0.32, "share_of_its_oxygens_on_Hf": 0.53}}, "Si_O_Si_bridges": 43, "oxygens_on_one_Si": 11, "O_O_bonds": 0}, "structure_from_the_learned_potentials": {"cell_angstrom": [10.5, 10.5, 30.0], "elements": "O O Si O O O O Si Si O O Si O O O Si O O Si Si Si O O Si O O O Si O O Si Si O O O O O Si Si O O O Si Si O O Si O O Si O O O O O O O O O Si O Si Si O O O O Si Si O O Si Hf O O O Hf Hf O O O Hf O Hf O Hf Hf O O Hf Hf O O O O Hf O O O O Hf Hf O Hf Hf O O O O O O O O O Hf Hf Hf Hf O O O O O Hf O O Hf O O O O Hf O O O Hf Hf O O O Hf O O O La O O O Pa O O La La O O O O O O O O O O O Pa La Pa Pa", "tags": "100010111010110001101101111100110011101101010001000101011110010100001000112212121111212222222122211212122112112211121222122111111112122211221221111111111111111111111111", "positions_angstrom": [[10.27, 1.329, 11.749], [0.514, 7.755, 8.175], [7.578, 5.099, 6.213], [5.448, 2.96, 7.567], [9.869, 3.231, 9.974], [6.96, 9.418, 5.996], [8.35, 8.18, 12.1], [9.172, 4.558, 10.618], [2.542, 0.586, 9.551], [1.35, 4.02, 5.629], [1.928, 0.655, 13.395], [0.034, 3.964, 6.613], [1.173, 1.392, 9.672], [10.103, 1.82, 14.215], [3.249, 5.728, 5.859], [6.077, 6.374, 8.467], [7.47, 6.648, 5.639], [9.749, 5.883, 9.852], [10.057, 1.611, 10.107], [3.808, 7.034, 6.623], [5.976, 4.659, 10.626], [7.535, 4.154, 10.504], [5.039, 7.69, 5.794], [0.354, 0.75, 13.199], [8.565, 3.107, 18.593], [6.653, 9.632, 10.784], [8.092, 1.326, 10.6], [4.063, 7.863, 13.093], [6.71, 7.757, 7.9], [0.316, 5.029, 7.805], [6.769, 0.567, 10.012], [3.397, 0.208, 14.21], [4.504, 6.445, 7.997], [2.979, 3.756, 7.7], [9.329, 4.491, 12.242], [3.217, 0.218, 10.971], [9.922, 7.306, 14.009], [4.164, 3.02, 8.524], [9.846, 8.296, 12.768], [7.221, 10.002, 13.522], [4.05, 3.232, 5.376], [0.5, 7.924, 11.639], [5.555, 2.891, 5.961], [6.946, 8.991, 12.262], [9.461, 0.794, 8.807], [3.743, 1.508, 8.933], [9.966, 0.881, 7.278], [4.426, 0.934, 13.14], [0.534, 10.145, 6.965], [2.902, 4.169, 6.109], [2.411, 9.718, 8.704], [6.073, 6.186, 10.057], [6.595, 4.036, 5.449], [5.548, 4.567, 12.183], [0.008, 2.388, 7.001], [5.607, 1.474, 10.82], [1.807, 6.323, 9.857], [3.198, 7.519, 11.738], [5.613, 8.139, 12.678], [0.559, 6.25, 8.816], [9.084, 4.483, 6.047], [4.163, 1.367, 11.626], [1.488, 8.949, 7.619], [4.793, 3.942, 9.738], [8.576, 0.774, 6.467], [6.12, 1.372, 5.786], [6.996, 5.216, 7.748], [7.029, 0.372, 6.722], [1.728, 6.893, 11.4], [2.605, 8.134, 6.733], [6.599, 0.377, 8.346], [6.583, 7.89, 6.276], [4.264, 0.155, 17.187], [2.867, 8.952, 20.928], [6.495, 5.495, 24.616], [1.576, 0.247, 22.81], [3.765, 3.713, 20.377], [2.687, 8.994, 23.092], [8.178, 5.461, 20.974], [9.353, 3.746, 22.611], [2.887, 0.282, 18.862], [1.233, 5.774, 18.172], [2.308, 3.505, 18.958], [1.446, 1.622, 19.335], [4.053, 1.997, 24.58], [9.216, 3.784, 20.414], [0.1, 0.244, 24.197], [4.106, 0.248, 22.616], [9.301, 1.997, 24.571], [2.69, 1.997, 23.1], [7.937, 5.495, 23.088], [9.3, 5.5, 24.567], [6.496, 8.99, 24.616], [5.371, 0.542, 19.05], [1.244, 1.995, 24.624], [5.352, 0.242, 24.201], [4.103, 3.744, 22.616], [0.424, 7.561, 19.236], [6.164, 9.472, 17.101], [6.822, 3.743, 22.809], [4.0, 7.348, 20.335], [5.35, 7.242, 24.194], [8.155, 7.585, 18.764], [5.351, 3.743, 24.202], [7.939, 1.994, 23.093], [3.192, 8.995, 17.009], [3.254, 5.526, 20.982], [1.573, 3.745, 22.81], [0.272, 3.994, 16.673], [3.36, 9.066, 13.918], [9.35, 7.244, 22.605], [6.823, 0.244, 22.806], [3.001, 1.888, 20.952], [5.361, 7.347, 18.847], [6.744, 8.915, 19.02], [0.098, 3.745, 24.199], [6.921, 0.115, 15.399], [2.687, 5.497, 23.094], [1.243, 5.498, 24.618], [9.355, 0.249, 22.609], [1.832, 3.824, 14.311], [4.101, 7.242, 22.61], [6.496, 1.991, 24.62], [4.081, 0.018, 20.537], [7.915, 2.024, 20.923], [2.817, 5.033, 16.781], [9.24, 0.328, 20.518], [5.53, 3.384, 19.688], [8.854, 0.316, 16.142], [7.934, 0.201, 19.025], [3.995, 6.499, 14.025], [0.098, 7.244, 24.191], [8.396, 8.967, 20.951], [1.57, 7.245, 22.799], [4.053, 8.993, 24.566], [7.937, 8.994, 23.086], [6.852, 2.006, 19.03], [0.311, 10.36, 19.485], [6.821, 7.244, 22.799], [1.245, 8.992, 24.616], [9.298, 7.105, 20.258], [9.302, 8.996, 24.561], [4.051, 5.498, 24.571], [4.311, 3.566, 14.695], [4.282, 6.977, 16.756], [6.944, 1.834, 16.993], [5.973, 5.224, 16.676], [2.867, 6.796, 18.743], [3.441, 4.506, 12.989], [10.148, 9.797, 13.306], [4.352, 2.365, 17.108], [0.873, 9.042, 17.502], [10.372, 5.245, 14.426], [5.433, 9.013, 20.66], [1.585, 5.607, 12.391], [4.895, 0.029, 15.267], [8.387, 3.829, 15.244], [10.498, 2.17, 20.604], [10.392, 5.158, 19.638], [6.714, 1.942, 14.464], [3.376, 2.802, 11.724], [0.803, 1.547, 17.43], [2.746, 0.875, 15.659], [0.734, 6.887, 16.67], [9.482, 2.281, 16.447], [8.111, 2.456, 12.648], [6.202, 3.549, 15.769], [2.553, 3.068, 16.249]]}, "structure_after_r2SCAN": {"cell_angstrom": [10.5, 10.5, 30.0], "elements": "O O Si O O O O Si Si O O Si O O O Si O O Si Si Si O O Si O O O Si O O Si Si O O O O O Si Si O O O Si Si O O Si O O Si O O O O O O O O O Si O Si Si O O O O Si Si O O Si Hf O O O Hf Hf O O O Hf O Hf O Hf Hf O O Hf Hf O O O O Hf O O O O Hf Hf O Hf Hf O O O O O O O O O Hf Hf Hf Hf O O O O O Hf O O Hf O O O O Hf O O O Hf Hf O O O Hf O O O La O O O Pa O O La La O O O O O O O O O O O Pa La Pa Pa", "tags": "100010111010110001101101111100110011101101010001000101011110010100001000112212121111212222222122211212122112112211121222122111111112122211221221111111111111111111111111", "positions_angstrom": [[10.328, 1.228, 11.748], [0.514, 7.755, 8.175], [7.578, 5.099, 6.213], [5.448, 2.96, 7.567], [9.912, 3.185, 10.028], [6.96, 9.418, 5.996], [8.532, 8.012, 11.909], [9.202, 4.519, 10.633], [2.568, 0.566, 9.549], [1.35, 4.02, 5.629], [2.037, 0.486, 13.31], [0.034, 3.964, 6.613], [1.202, 1.366, 9.69], [10.256, 1.614, 14.214], [3.249, 5.728, 5.859], [6.077, 6.374, 8.467], [7.47, 6.648, 5.639], [9.787, 5.851, 9.888], [10.09, 1.563, 10.115], [3.808, 7.034, 6.623], [6.025, 4.616, 10.593], [7.579, 4.114, 10.459], [5.039, 7.69, 5.794], [0.462, 0.575, 13.132], [8.678, 2.543, 18.455], [6.759, 9.51, 10.689], [8.146, 1.24, 10.619], [4.244, 7.635, 12.93], [6.71, 7.757, 7.9], [0.316, 5.029, 7.805], [6.835, 0.484, 9.992], [3.515, -0.069, 14.066], [4.504, 6.445, 7.997], [2.979, 3.756, 7.7], [9.334, 4.427, 12.263], [3.283, 0.11, 10.923], [10.006, 7.139, 13.925], [4.164, 3.02, 8.524], [9.985, 8.119, 12.673], [7.388, 9.754, 13.381], [4.05, 3.232, 5.376], [0.709, 7.8, 11.609], [5.555, 2.891, 5.961], [7.11, 8.785, 12.106], [9.461, 0.794, 8.807], [3.743, 1.508, 8.933], [9.966, 0.881, 7.278], [4.528, 0.777, 13.088], [0.534, 10.145, 6.965], [2.902, 4.169, 6.109], [2.411, 9.718, 8.704], [6.1, 6.156, 10.056], [6.595, 4.036, 5.449], [5.604, 4.471, 12.147], [0.008, 2.388, 7.001], [5.675, 1.365, 10.797], [1.864, 6.229, 9.77], [3.414, 7.21, 11.585], [5.797, 7.904, 12.542], [0.559, 6.25, 8.816], [9.084, 4.483, 6.047], [4.243, 1.234, 11.585], [1.488, 8.949, 7.619], [4.81, 3.918, 9.741], [8.576, 0.774, 6.467], [6.12, 1.372, 5.786], [6.996, 5.216, 7.748], [7.029, 0.372, 6.722], [1.877, 6.72, 11.328], [2.605, 8.134, 6.733], [6.599, 0.377, 8.346], [6.583, 7.89, 6.276], [4.387, -0.321, 16.995], [2.922, 8.352, 20.752], [6.573, 4.855, 24.423], [1.654, -0.393, 22.617], [3.876, 3.088, 20.201], [2.765, 8.354, 22.899], [8.244, 4.816, 20.786], [9.431, 3.105, 22.418], [2.959, -0.307, 18.645], [1.278, 5.27, 17.993], [2.458, 2.868, 18.766], [1.544, 1.039, 19.144], [4.13, 1.357, 24.387], [9.358, 3.185, 20.26], [0.178, -0.397, 24.004], [4.184, -0.392, 22.423], [9.379, 1.356, 24.378], [2.768, 1.356, 22.908], [8.015, 4.854, 22.895], [9.378, 4.859, 24.374], [6.574, 8.35, 24.423], [5.43, 0.026, 18.899], [1.322, 1.355, 24.431], [5.429, -0.399, 24.008], [4.181, 3.104, 22.424], [0.363, 6.972, 18.946], [6.253, 8.974, 16.924], [6.9, 3.102, 22.616], [4.05, 6.752, 20.126], [5.428, 6.602, 24.001], [8.133, 6.896, 18.598], [5.429, 3.103, 24.009], [8.017, 1.354, 22.9], [3.315, 8.539, 16.711], [3.33, 4.905, 20.746], [1.651, 3.105, 22.617], [0.48, 3.61, 16.621], [3.441, 8.845, 13.631], [9.428, 6.603, 22.412], [6.901, -0.397, 22.613], [3.075, 1.264, 20.767], [5.401, 6.771, 18.644], [6.807, 8.303, 18.818], [0.176, 3.104, 24.006], [7.062, -0.267, 15.265], [2.765, 4.856, 22.901], [1.32, 4.857, 24.425], [9.432, -0.392, 22.416], [1.963, 3.644, 14.262], [4.179, 6.602, 22.417], [6.573, 1.351, 24.427], [4.132, -0.595, 20.344], [8.02, 1.395, 20.752], [2.989, 4.562, 16.813], [9.34, -0.303, 20.321], [5.655, 2.813, 19.545], [9.003, -0.087, 15.979], [8.006, -0.41, 18.862], [4.144, 6.331, 13.937], [0.176, 6.604, 23.998], [8.488, 8.336, 20.752], [1.648, 6.605, 22.606], [4.131, 8.352, 24.373], [8.015, 8.353, 22.893], [6.956, 1.399, 18.919], [0.388, 9.786, 19.234], [6.899, 6.604, 22.606], [1.322, 8.351, 24.423], [9.321, 6.477, 20.067], [9.38, 8.355, 24.368], [4.129, 4.857, 24.378], [4.417, 3.387, 14.663], [4.353, 6.5, 16.545], [7.06, 1.342, 16.884], [6.159, 4.937, 16.443], [2.842, 6.441, 18.574], [3.532, 4.337, 12.959], [10.27, 9.624, 13.214], [4.492, 1.949, 16.918], [1.044, 8.526, 17.286], [10.457, 5.049, 14.436], [5.5, 8.43, 20.451], [1.709, 5.444, 12.328], [5.039, -0.38, 15.082], [8.491, 3.48, 15.295], [10.602, 1.538, 20.435], [10.54, 4.563, 19.535], [6.865, 1.617, 14.406], [3.463, 2.661, 11.693], [0.922, 1.121, 17.231], [2.89, 0.466, 15.555], [0.873, 6.363, 16.411], [9.567, 1.887, 16.36], [8.186, 2.345, 12.627], [6.262, 3.128, 15.8], [2.636, 2.669, 16.131]]}, "run_times": ["melt and quench of 2 cells with the learned potential PET-MAD, 64 runs (168 atoms): 1,933 to 6,230 s each on 4 vCPUs (AMD EPYC, Intel Xeon).", "r²SCAN relaxation, 128 runs (168 atoms): 371 to 2,107 s each on 16 vCPUs (AMD EPYC, Intel Xeon).", "HSE06 single point, 4 runs (168 atoms): 621 to 896 s each on 16 vCPUs (AMD EPYC, Intel Xeon)."]}